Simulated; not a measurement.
{"material": "amorphous Sc₀.₉Y₀.₁O₁.₅ on GaN", "family": "amorphous insulators on GaN and silicon carbide", "design": {"channel": "GaN", "host": "Sc", "guest": "Y", "share": 0.1, "nitrogen": 0}, "what": "one periodic stack of partly crystallised Sc₀.₉Y₀.₁O₁.₅ and GaN(0001), with two interfaces", "formula": "Ga120Sc40Y4H18N120O75", "method": "Quenched from the melt with the learned potential PET-MAD, and partly relaxed in r²SCAN with the channel's inner planes held. The barriers use this stack's line-up, HSE06 edges for the channel, and dielectric-dependent PBE0 edges for the vibrating glass. The channel is two mirrored halves, whose backs are capped with hydrogen and face each other across a gap.", "check_against_measurements": {"summary": "Barriers for holes were compared with 18 photoemission values from three groups, mostly of simple oxides on GaN. A change of insulator within one group's values was 0.63 eV off, against 1.03 eV for predicting no change, but among the metal oxides alone it was hardly better than predicting no change. Barriers for electrons failed the same check (1.6 eV off, no better than no change), and oxynitrides, the interface's own dipole and the other properties are unchecked.", "properties": {"barrier for holes": {"bar": "missed, with an error in a change of 0.63 eV, where 0.5 was allowed and predicting no change gives 1.03", "least_change_taken_as_resolved": "0.65 eV"}}, "failed": {"barrier for electrons": "an error in a change of 1.63 eV, against a bar of 0.50 and 1.60 for predicting no change"}}, "known_limit": "Against 12 measured cases on GaN and SiC, ten of this method's conduction edges were within about 0.8 eV, as often high as low. MgO's was about 3 eV too low, and that of an oxide of Al and Ti 1.5 eV too high. So a change in the barrier for electrons between insulators was no better than predicting none.", "caveats": ["By our own rule, a cell is partly crystallised if its cations' strongest Bragg peak is over half a perfect crystal's. Glassy ones have 0.15 to 0.4 of it, and some lie between.", "The hybrid's gaps of these glasses can miss those of real films by about 2 eV either way. Silica's is 9.9 eV against a measured 8.9 (Afanas'ev and Stesmans, 2000), and MgO's barriers on GaN are 2.3 eV for holes and 0.1 for electrons, against a measured 1.2 and 2.8 (Supardan and colleagues, 2019)."], "quench_ps": 13.8, "partly_crystallised": true, "strongest_bragg_peak_of_the_cations": 0.574, "barriers_ev": {"electrons": 1.788, "holes": 1.016}, "r2scan_gap_at_one_k_point_ev": 2.432, "largest_force_left_ev_angstrom": 0.054, "structure_from_learned_potential": {"lattice_angstrom": [[9.567, 5.524, 0.0], [-9.567, 5.524, 0.0], [0.0, 0.0, 44.414]], "sites_fractional": [["Ga", 0.0035, 0.4972, 0.6314], ["Ga", 0.172, 0.8317, 0.6299], ["Ga", 0.0031, 0.0, 0.631], ["Ga", 0.1709, 0.3302, 0.6316], ["Ga", 0.3388, 0.665, 0.631], ["Ga", 0.3371, 0.1658, 0.6317], ["Ga", 0.5051, 0.4981, 0.6331], ["Ga", 0.6693, 0.8315, 0.6326], ["Ga", 0.5036, 0.9979, 0.6308], ["Ga", 0.6718, 0.3333, 0.632], ["Ga", 0.8346, 0.6626, 0.632], ["Ga", 0.8377, 0.1653, 0.632], ["N", 0.1707, 0.6636, 0.617], ["N", 0.3378, 0.0, 0.6168], ["N", 0.1704, 0.1646, 0.617], ["N", 0.3383, 0.4975, 0.6178], ["N", 0.5034, 0.8318, 0.6168], ["N", 0.5052, 0.3336, 0.6175], ["N", 0.6692, 0.6651, 0.6179], ["N", 0.8349, 0.9976, 0.6175], ["N", 0.6708, 0.166, 0.6176], ["N", 0.8374, 0.4987, 0.6173], ["N", 0.0017, 0.8309, 0.6177], ["N", 0.004, 0.3298, 0.617], ["Ga", 0.1671, 0.6659, 0.5731], ["Ga", 0.3341, 0.0005, 0.573], ["Ga", 0.1673, 0.1665, 0.5732], ["Ga", 0.3342, 0.4995, 0.5735], ["Ga", 0.5006, 0.8331, 0.5731], ["Ga", 0.5009, 0.3338, 0.5736], ["Ga", 0.6667, 0.6664, 0.5737], ["Ga", 0.8332, 0.9996, 0.5735], ["Ga", 0.6675, 0.167, 0.5735], ["Ga", 0.8338, 0.4999, 0.5733], ["Ga", 0.9998, 0.8328, 0.5734], ["Ga", 0.0004, 0.3326, 0.5733], ["N", 0.0, 0.5, 0.5588], ["N", 0.1667, 0.8333, 0.5588], ["N", 0.0, 0.0, 0.5588], ["N", 0.1667, 0.3333, 0.5588], ["N", 0.3333, 0.6667, 0.5588], ["N", 0.3333, 0.1667, 0.5588], ["N", 0.5, 0.5, 0.5588], ["N", 0.6667, 0.8333, 0.5588], ["N", 0.5, 0.0, 0.5588], ["N", 0.6667, 0.3333, 0.5588], ["N", 0.8333, 0.6667, 0.5588], ["N", 0.8333, 0.1667, 0.5588], ["Ga", 0.0, 0.5, 0.5148], ["Ga", 0.1667, 0.8333, 0.5148], ["Ga", 0.0, 0.0, 0.5148], ["Ga", 0.1667, 0.3333, 0.5148], ["Ga", 0.3333, 0.6667, 0.5148], ["Ga", 0.3333, 0.1667, 0.5148], ["Ga", 0.5, 0.5, 0.5148], ["Ga", 0.6667, 0.8333, 0.5148], ["Ga", 0.5, 0.0, 0.5148], ["Ga", 0.6667, 0.3333, 0.5148], ["Ga", 0.8333, 0.6667, 0.5148], ["Ga", 0.8333, 0.1667, 0.5148], ["N", 0.1667, 0.6667, 0.5004], ["N", 0.3333, 1.0, 0.5004], ["N", 0.1667, 0.1667, 0.5004], ["N", 0.3333, 0.5, 0.5004], ["N", 0.5, 0.8333, 0.5004], ["N", 0.5, 0.3333, 0.5004], ["N", 0.6667, 0.6667, 0.5004], ["N", 0.8333, 1.0, 0.5004], ["N", 0.6667, 0.1667, 0.5004], ["N", 0.8333, 0.5, 0.5004], ["N", 0.0, 0.8333, 0.5004], ["N", 1.0, 0.3333, 0.5004], ["Ga", 0.1667, 0.6667, 0.4563], ["Ga", 0.3333, 1.0, 0.4563], ["Ga", 0.1667, 0.1667, 0.4563], ["Ga", 0.3333, 0.5, 0.4563], ["Ga", 0.5, 0.8333, 0.4563], ["Ga", 0.5, 0.3333, 0.4563], ["Ga", 0.6667, 0.6667, 0.4563], ["Ga", 0.8333, 1.0, 0.4563], ["Ga", 0.6667, 0.1667, 0.4563], ["Ga", 0.8333, 0.5, 0.4563], ["Ga", 0.0, 0.8333, 0.4563], ["Ga", 1.0, 0.3333, 0.4563], ["N", 0.0, 0.5, 0.4419], ["N", 0.1667, 0.8333, 0.4419], ["N", 0.0, 0.0, 0.4419], ["N", 0.1667, 0.3333, 0.4419], ["N", 0.3333, 0.6667, 0.4419], ["N", 0.3333, 0.1667, 0.4419], ["N", 0.5, 0.5, 0.4419], ["N", 0.6667, 0.8333, 0.4419], ["N", 0.5, 0.0, 0.4419], ["N", 0.6667, 0.3333, 0.4419], ["N", 0.8333, 0.6667, 0.4419], ["N", 0.8333, 0.1667, 0.4419], ["Ga", 0.0, 0.5, 0.3978], ["Ga", 0.1667, 0.8333, 0.3978], ["Ga", 0.0, 0.0, 0.3978], ["Ga", 0.1667, 0.3333, 0.3978], ["Ga", 0.3333, 0.6667, 0.3978], ["Ga", 0.3333, 0.1667, 0.3978], ["Ga", 0.5, 0.5, 0.3978], ["Ga", 0.6667, 0.8333, 0.3978], ["Ga", 0.5, 0.0, 0.3978], ["Ga", 0.6667, 0.3333, 0.3978], ["Ga", 0.8333, 0.6667, 0.3978], ["Ga", 0.8333, 0.1667, 0.3978], ["N", 0.1667, 0.6667, 0.3834], ["N", 0.3333, 1.0, 0.3834], ["N", 0.1667, 0.1667, 0.3834], ["N", 0.3333, 0.5, 0.3834], ["N", 0.5, 0.8333, 0.3834], ["N", 0.5, 0.3333, 0.3834], ["N", 0.6667, 0.6667, 0.3834], ["N", 0.8333, 1.0, 0.3834], ["N", 0.6667, 0.1667, 0.3834], ["N", 0.8333, 0.5, 0.3834], ["N", 0.0, 0.8333, 0.3834], ["N", 1.0, 0.3333, 0.3834], ["H", 0.3333, 1.0, 0.3604], ["H", 0.1667, 0.1667, 0.3604], ["H", 0.3333, 0.5, 0.3604], ["H", 0.5, 0.8333, 0.3604], ["H", 0.6667, 0.6667, 0.3604], ["H", 0.6667, 0.1667, 0.3604], ["H", 0.8333, 0.5, 0.3604], ["H", 0.0, 0.8333, 0.3604], ["H", 1.0, 0.3333, 0.3604], ["Ga", 0.9997, 0.4989, 0.9993], ["Ga", 0.1661, 0.8307, 0.9997], ["Ga", 0.002, 0.0008, 0.0017], ["Ga", 0.1665, 0.3328, 0.0003], ["Ga", 0.3318, 0.6652, 0.9999], ["Ga", 0.3344, 0.1666, 0.0009], ["Ga", 0.4996, 0.4983, 0.0002], ["Ga", 0.6659, 0.8323, 0.0018], ["Ga", 0.5007, 0.9989, 0.0006], ["Ga", 0.6664, 0.3312, 0.9998], ["Ga", 0.8328, 0.6634, 0.0003], ["Ga", 0.8332, 0.1658, 0.9999], ["N", 0.1654, 0.6641, 0.0144], ["N", 0.3331, 0.9984, 0.0144], ["N", 0.1684, 0.1678, 0.0149], ["N", 0.3327, 0.4995, 0.0145], ["N", 0.498, 0.8313, 0.0147], ["N", 0.5013, 0.3324, 0.0148], ["N", 0.6665, 0.6646, 0.0147], ["N", 0.8336, 0.0003, 0.0149], ["N", 0.6664, 0.1655, 0.0146], ["N", 0.8332, 0.4975, 0.0142], ["N", 0.0002, 0.8313, 0.0144], ["N", 1.0, 0.333, 0.0143], ["Ga", 0.1664, 0.6661, 0.0583], ["Ga", 0.3333, 0.9996, 0.0584], ["Ga", 0.1673, 0.1673, 0.0588], ["Ga", 0.3333, 0.5, 0.0584], ["Ga", 0.4994, 0.833, 0.0587], ["Ga", 0.5005, 0.3334, 0.0585], ["Ga", 0.6667, 0.666, 0.0586], ["Ga", 0.8335, 0.0006, 0.0588], ["Ga", 0.6668, 0.1667, 0.0585], ["Ga", 0.8335, 0.4996, 0.0583], ["Ga", 0.0002, 0.8328, 0.0585], ["Ga", 0.0001, 0.3336, 0.0582], ["N", 0.0, 0.5, 0.0729], ["N", 0.1667, 0.8333, 0.0729], ["N", 0.0, 0.0, 0.0729], ["N", 0.1667, 0.3333, 0.0729], ["N", 0.3333, 0.6667, 0.0729], ["N", 0.3333, 0.1667, 0.0729], ["N", 0.5, 0.5, 0.0729], ["N", 0.6667, 0.8333, 0.0729], ["N", 0.5, 0.0, 0.0729], ["N", 0.6667, 0.3333, 0.0729], ["N", 0.8333, 0.6667, 0.0729], ["N", 0.8333, 0.1667, 0.0729], ["Ga", 0.0, 0.5, 0.117], ["Ga", 0.1667, 0.8333, 0.117], ["Ga", 0.0, 0.0, 0.117], ["Ga", 0.1667, 0.3333, 0.117], ["Ga", 0.3333, 0.6667, 0.117], ["Ga", 0.3333, 0.1667, 0.117], ["Ga", 0.5, 0.5, 0.117], ["Ga", 0.6667, 0.8333, 0.117], ["Ga", 0.5, 0.0, 0.117], ["Ga", 0.6667, 0.3333, 0.117], ["Ga", 0.8333, 0.6667, 0.117], ["Ga", 0.8333, 0.1667, 0.117], ["N", 0.1667, 0.6667, 0.1314], ["N", 0.3333, 1.0, 0.1314], ["N", 0.1667, 0.1667, 0.1314], ["N", 0.3333, 0.5, 0.1314], ["N", 0.5, 0.8333, 0.1314], ["N", 0.5, 0.3333, 0.1314], ["N", 0.6667, 0.6667, 0.1314], ["N", 0.8333, 1.0, 0.1314], ["N", 0.6667, 0.1667, 0.1314], ["N", 0.8333, 0.5, 0.1314], ["N", 0.0, 0.8333, 0.1314], ["N", 1.0, 0.3333, 0.1314], ["Ga", 0.1667, 0.6667, 0.1754], ["Ga", 0.3333, 1.0, 0.1754], ["Ga", 0.1667, 0.1667, 0.1754], ["Ga", 0.3333, 0.5, 0.1754], ["Ga", 0.5, 0.8333, 0.1754], ["Ga", 0.5, 0.3333, 0.1754], ["Ga", 0.6667, 0.6667, 0.1754], ["Ga", 0.8333, 1.0, 0.1754], ["Ga", 0.6667, 0.1667, 0.1754], ["Ga", 0.8333, 0.5, 0.1754], ["Ga", 0.0, 0.8333, 0.1754], ["Ga", 1.0, 0.3333, 0.1754], ["N", 0.0, 0.5, 0.1898], ["N", 0.1667, 0.8333, 0.1898], ["N", 0.0, 0.0, 0.1898], ["N", 0.1667, 0.3333, 0.1898], ["N", 0.3333, 0.6667, 0.1898], ["N", 0.3333, 0.1667, 0.1898], ["N", 0.5, 0.5, 0.1898], ["N", 0.6667, 0.8333, 0.1898], ["N", 0.5, 0.0, 0.1898], ["N", 0.6667, 0.3333, 0.1898], ["N", 0.8333, 0.6667, 0.1898], ["N", 0.8333, 0.1667, 0.1898], ["Ga", 0.0, 0.5, 0.2339], ["Ga", 0.1667, 0.8333, 0.2339], ["Ga", 0.0, 0.0, 0.2339], ["Ga", 0.1667, 0.3333, 0.2339], ["Ga", 0.3333, 0.6667, 0.2339], ["Ga", 0.3333, 0.1667, 0.2339], ["Ga", 0.5, 0.5, 0.2339], ["Ga", 0.6667, 0.8333, 0.2339], ["Ga", 0.5, 0.0, 0.2339], ["Ga", 0.6667, 0.3333, 0.2339], ["Ga", 0.8333, 0.6667, 0.2339], ["Ga", 0.8333, 0.1667, 0.2339], ["N", 0.1667, 0.6667, 0.2483], ["N", 0.3333, 1.0, 0.2483], ["N", 0.1667, 0.1667, 0.2483], ["N", 0.3333, 0.5, 0.2483], ["N", 0.5, 0.8333, 0.2483], ["N", 0.5, 0.3333, 0.2483], ["N", 0.6667, 0.6667, 0.2483], ["N", 0.8333, 1.0, 0.2483], ["N", 0.6667, 0.1667, 0.2483], ["N", 0.8333, 0.5, 0.2483], ["N", 0.0, 0.8333, 0.2483], ["N", 1.0, 0.3333, 0.2483], ["H", 0.3333, 1.0, 0.2713], ["H", 0.1667, 0.1667, 0.2713], ["H", 0.3333, 0.5, 0.2713], ["H", 0.5, 0.8333, 0.2713], ["H", 0.6667, 0.6667, 0.2713], ["H", 0.6667, 0.1667, 0.2713], ["H", 0.8333, 0.5, 0.2713], ["H", 0.0, 0.8333, 0.2713], ["H", 1.0, 0.3333, 0.2713], ["O", 0.6549, 0.993, 0.9057], ["O", 0.8667, 0.8768, 0.9001], ["O", 0.7891, 0.2395, 0.7858], ["Sc", 0.6734, 0.9938, 0.6993], ["Sc", 0.6439, 0.3012, 0.8727], ["Sc", 0.167, 0.6711, 0.9298], ["O", 0.3536, 0.9928, 0.7227], ["O", 0.7479, 0.6775, 0.852], ["Sc", 0.5163, 0.5356, 0.7672], ["O", 0.3451, 0.4926, 0.7241], ["O", 0.4978, 0.103, 0.8492], ["O", 0.1242, 0.4811, 0.8429], ["Sc", 0.8262, 0.0747, 0.7672], ["Sc", 0.3369, 0.608, 0.8238], ["O", 0.1568, 0.9046, 0.8541], ["O", 0.3738, 0.4768, 0.8479], ["O", 0.0065, 0.4731, 0.6721], ["Sc", 0.0462, 0.6033, 0.7555], ["Y", 0.7686, 0.5412, 0.8184], ["O", 0.3327, 0.1621, 0.9589], ["O", 0.0942, 0.4813, 0.7798], ["O", 0.9931, 0.6416, 0.9037], ["O", 0.3473, 0.8375, 0.9089], ["O", 0.9385, 0.6722, 0.7829], ["Sc", 0.5156, 0.666, 0.7005], ["O", 0.8395, 0.1582, 0.6742], ["O", 0.8323, 0.1849, 0.9587], ["Sc", 0.3399, 0.5008, 0.9334], ["Sc", 0.0127, 0.1525, 0.7006], ["Sc", 0.1742, 0.497, 0.6961], ["O", 0.8393, 0.6605, 0.6742], ["O", 0.3592, 0.1833, 0.6728], ["O", 0.6837, 0.6728, 0.7928], ["Sc", 0.8264, 0.5077, 0.9316], ["O", 0.1599, 0.329, 0.9581], ["O", 0.6694, 0.8337, 0.9603], ["Sc", 0.3335, 0.9926, 0.9352], ["Sc", 0.3252, 0.8249, 0.6976], ["Sc", 0.6911, 0.5024, 0.7019], ["O", 0.0225, 0.8447, 0.7335], ["O", 0.6648, 0.3323, 0.9576], ["O", 0.003, 0.0014, 0.9603], ["Sc", 0.7207, 0.8299, 0.8228], ["Sc", 0.652, 0.288, 0.757], ["Sc", 0.4968, 0.3341, 0.933], ["O", 0.1778, 0.198, 0.7282], ["O", 0.3242, 0.7858, 0.8299], ["O", 0.6094, 0.4135, 0.7824], ["O", 0.8312, 0.6632, 0.9583], ["O", 0.4913, 0.6571, 0.9076], ["O", 0.5175, 0.5023, 0.6758], ["O", 0.1854, 0.8263, 0.9585], ["O", 0.6538, 0.8283, 0.6741], ["Sc", 0.3034, 0.0793, 0.8704], ["Sc", 0.5002, 0.1559, 0.697], ["O", 0.5022, 0.1347, 0.7839], ["O", 0.5007, 0.1672, 0.9083], ["Sc", 0.628, 0.1039, 0.8122], ["O", 0.672, 0.1658, 0.7219], ["O", 0.8173, 0.368, 0.8431], ["O", 0.8364, 0.0202, 0.7258], ["O", 0.5043, 0.9934, 0.6729], ["Sc", 0.0103, 0.8322, 0.6892], ["Sc", 0.6712, 0.1563, 0.9323], ["O", 0.4199, 0.6517, 0.7818], ["Sc", 0.8427, 0.7665, 0.7616], ["Sc", 0.8599, 0.0441, 0.8756], ["Sc", 0.5171, 0.8241, 0.9333], ["Sc", 0.8512, 0.3321, 0.6998], ["O", 0.4792, 0.4772, 0.9593], ["O", 0.5345, 0.7342, 0.8457], ["O", 0.0179, 0.1859, 0.9058], ["O", 0.5207, 0.323, 0.7231], ["O", 0.3445, 0.6622, 0.6733], ["Sc", 0.4336, 0.8237, 0.7668], ["Sc", 0.0556, 0.079, 0.8155], ["Y", 0.4912, 0.8933, 0.8661], ["O", 0.3342, 0.6635, 0.9575], ["O", 0.684, 0.337, 0.6742], ["O", 0.7047, 0.01, 0.8437], ["Sc", 0.1553, 0.8001, 0.8175], ["O", 0.2389, 0.1844, 0.8454], ["O", 0.9184, 0.9379, 0.8448], ["O", 0.2285, 0.8025, 0.7727], ["O", 0.0242, 0.2097, 0.7852], ["O", 0.1799, 0.655, 0.7208], ["O", 0.2009, 0.0254, 0.9091], ["O", 0.8274, 0.464, 0.7302], ["O", 0.1532, 0.491, 0.9074], ["Sc", 0.1543, 0.1512, 0.9331], ["O", 0.8757, 0.9359, 0.7861], ["O", 0.3358, 0.3681, 0.7825], ["O", 0.4978, 0.8268, 0.7233], ["O", 0.1743, 0.8303, 0.6714], ["O", 0.8282, 0.3347, 0.9063], ["Sc", 0.3434, 0.3212, 0.7011], ["O", 0.1922, 0.0241, 0.795], ["Sc", 0.552, 0.5725, 0.8704], ["Sc", 0.2126, 0.9634, 0.7541], ["Sc", 0.9742, 0.3365, 0.8124], ["Y", 0.1821, 0.3346, 0.8696], ["O", 0.1805, 0.3248, 0.6736], ["Sc", 0.8369, 0.8371, 0.9419], ["Y", 0.4127, 0.2522, 0.8085], ["O", 0.6239, 0.9511, 0.7852], ["O", 0.5682, 0.3881, 0.8457], ["O", 0.9996, 0.5036, 0.9569], ["O", 0.0077, 0.9987, 0.6729], ["O", 0.5091, 0.9993, 0.9583], ["O", 0.0226, 0.3333, 0.722], ["Sc", 0.1762, 0.3536, 0.7575], ["Sc", 0.9955, 0.3285, 0.933], ["O", 0.9836, 0.6503, 0.8425], ["Sc", 0.9527, 0.7958, 0.8702], ["Sc", 0.9888, 0.5056, 0.8696], ["O", 0.9906, 0.2008, 0.8437], ["O", 0.3269, 0.3325, 0.9094], ["O", 0.6601, 0.6412, 0.7306], ["O", 0.656, 0.4613, 0.9039]]}, "structure_after_r2scan": {"lattice_angstrom": [[9.567, 5.524, 0.0], [-9.567, 5.524, 0.0], [0.0, 0.0, 44.414]], "sites_fractional": [["Ga", 0.0018, 0.4995, 0.6314], ["Ga", 0.1695, 0.834, 0.63], ["Ga", 0.0015, 0.0028, 0.6313], ["Ga", 0.1691, 0.333, 0.6316], ["Ga", 0.3368, 0.6676, 0.631], ["Ga", 0.3354, 0.1684, 0.6317], ["Ga", 0.5033, 0.5007, 0.633], ["Ga", 0.6677, 0.8342, 0.6324], ["Ga", 0.5017, 0.0005, 0.6308], ["Ga", 0.67, 0.3357, 0.6321], ["Ga", 0.8329, 0.6649, 0.632], ["Ga", 0.8359, 0.168, 0.632], ["N", 0.1689, 0.6662, 0.617], ["N", 0.3358, 0.0022, 0.6169], ["N", 0.1689, 0.1672, 0.6171], ["N", 0.3368, 0.5002, 0.6177], ["N", 0.5018, 0.8343, 0.6168], ["N", 0.5037, 0.3359, 0.6175], ["N", 0.6679, 0.6677, 0.6179], ["N", 0.8337, 0.0004, 0.6175], ["N", 0.6692, 0.1685, 0.6176], ["N", 0.8359, 0.5011, 0.6173], ["N", 0.0, 0.8335, 0.6177], ["N", 0.0024, 0.3324, 0.617], ["Ga", 0.1669, 0.6662, 0.5732], ["Ga", 0.334, 0.0008, 0.5731], ["Ga", 0.1671, 0.1669, 0.5733], ["Ga", 0.334, 0.4998, 0.5736], ["Ga", 0.5004, 0.8335, 0.5732], ["Ga", 0.5008, 0.3341, 0.5736], ["Ga", 0.6666, 0.6667, 0.5738], ["Ga", 0.8331, 0.0, 0.5736], ["Ga", 0.6673, 0.1673, 0.5735], ["Ga", 0.8336, 0.5001, 0.5734], ["Ga", 0.9995, 0.8332, 0.5735], ["Ga", 0.0003, 0.333, 0.5734], ["N", 0.0, 0.5, 0.5588], ["N", 0.1667, 0.8333, 0.5588], ["N", 0.0, 0.0, 0.5588], ["N", 0.1667, 0.3333, 0.5588], ["N", 0.3333, 0.6667, 0.5588], ["N", 0.3333, 0.1667, 0.5588], ["N", 0.5, 0.5, 0.5588], ["N", 0.6667, 0.8333, 0.5588], ["N", 0.5, 0.0, 0.5588], ["N", 0.6667, 0.3333, 0.5588], ["N", 0.8333, 0.6667, 0.5588], ["N", 0.8333, 0.1667, 0.5588], ["Ga", 0.0, 0.5, 0.5148], ["Ga", 0.1667, 0.8333, 0.5148], ["Ga", 0.0, 0.0, 0.5148], ["Ga", 0.1667, 0.3333, 0.5148], ["Ga", 0.3333, 0.6667, 0.5148], ["Ga", 0.3333, 0.1667, 0.5148], ["Ga", 0.5, 0.5, 0.5148], ["Ga", 0.6667, 0.8333, 0.5148], ["Ga", 0.5, 0.0, 0.5148], ["Ga", 0.6667, 0.3333, 0.5148], ["Ga", 0.8333, 0.6667, 0.5148], ["Ga", 0.8333, 0.1667, 0.5148], ["N", 0.1667, 0.6667, 0.5004], ["N", 0.3333, 1.0, 0.5004], ["N", 0.1667, 0.1667, 0.5004], ["N", 0.3333, 0.5, 0.5004], ["N", 0.5, 0.8333, 0.5004], ["N", 0.5, 0.3333, 0.5004], ["N", 0.6667, 0.6667, 0.5004], ["N", 0.8333, 1.0, 0.5004], ["N", 0.6667, 0.1667, 0.5004], ["N", 0.8333, 0.5, 0.5004], ["N", 0.0, 0.8333, 0.5004], ["N", 1.0, 0.3333, 0.5004], ["Ga", 0.1667, 0.6667, 0.4563], ["Ga", 0.3333, 1.0, 0.4563], ["Ga", 0.1667, 0.1667, 0.4563], ["Ga", 0.3333, 0.5, 0.4563], ["Ga", 0.5, 0.8333, 0.4563], ["Ga", 0.5, 0.3333, 0.4563], ["Ga", 0.6667, 0.6667, 0.4563], ["Ga", 0.8333, 1.0, 0.4563], ["Ga", 0.6667, 0.1667, 0.4563], ["Ga", 0.8333, 0.5, 0.4563], ["Ga", 0.0, 0.8333, 0.4563], ["Ga", 1.0, 0.3333, 0.4563], ["N", 0.0, 0.5, 0.4419], ["N", 0.1667, 0.8333, 0.4419], ["N", 0.0, 0.0, 0.4419], ["N", 0.1667, 0.3333, 0.4419], ["N", 0.3333, 0.6667, 0.4419], ["N", 0.3333, 0.1667, 0.4419], ["N", 0.5, 0.5, 0.4419], ["N", 0.6667, 0.8333, 0.4419], ["N", 0.5, 0.0, 0.4419], ["N", 0.6667, 0.3333, 0.4419], ["N", 0.8333, 0.6667, 0.4419], ["N", 0.8333, 0.1667, 0.4419], ["Ga", 0.0, 0.5, 0.3978], ["Ga", 0.1667, 0.8333, 0.3978], ["Ga", 0.0, 0.0, 0.3978], ["Ga", 0.1667, 0.3333, 0.3978], ["Ga", 0.3333, 0.6667, 0.3978], ["Ga", 0.3333, 0.1667, 0.3978], ["Ga", 0.5, 0.5, 0.3978], ["Ga", 0.6667, 0.8333, 0.3978], ["Ga", 0.5, 0.0, 0.3978], ["Ga", 0.6667, 0.3333, 0.3978], ["Ga", 0.8333, 0.6667, 0.3978], ["Ga", 0.8333, 0.1667, 0.3978], ["N", 0.1667, 0.6667, 0.3834], ["N", 0.3333, 1.0, 0.3834], ["N", 0.1667, 0.1667, 0.3834], ["N", 0.3333, 0.5, 0.3834], ["N", 0.5, 0.8333, 0.3834], ["N", 0.5, 0.3333, 0.3834], ["N", 0.6667, 0.6667, 0.3834], ["N", 0.8333, 1.0, 0.3834], ["N", 0.6667, 0.1667, 0.3834], ["N", 0.8333, 0.5, 0.3834], ["N", 0.0, 0.8333, 0.3834], ["N", 1.0, 0.3333, 0.3834], ["H", 0.3333, 1.0, 0.3604], ["H", 0.1667, 0.1667, 0.3604], ["H", 0.3333, 0.5, 0.3604], ["H", 0.5, 0.8333, 0.3604], ["H", 0.6667, 0.6667, 0.3604], ["H", 0.6667, 0.1667, 0.3604], ["H", 0.8333, 0.5, 0.3604], ["H", 0.0, 0.8333, 0.3604], ["H", 1.0, 0.3333, 0.3604], ["Ga", 0.9979, 0.4995, 0.9993], ["Ga", 0.1648, 0.8315, 0.9993], ["Ga", 0.0004, 0.0013, 0.0013], ["Ga", 0.1645, 0.3328, 0.0001], ["Ga", 0.33, 0.6657, 0.9998], ["Ga", 0.3319, 0.1666, 0.0002], ["Ga", 0.4974, 0.4989, 0.9999], ["Ga", 0.664, 0.8328, 0.0015], ["Ga", 0.4988, 0.9995, 0.0002], ["Ga", 0.6645, 0.332, 0.9997], ["Ga", 0.8311, 0.6644, 0.0002], ["Ga", 0.831, 0.1664, 1.0], ["N", 0.1641, 0.6651, 0.0142], ["N", 0.3317, 0.9993, 0.0141], ["N", 0.1667, 0.1679, 0.0147], ["N", 0.3309, 0.4999, 0.0143], ["N", 0.4966, 0.8321, 0.0145], ["N", 0.4988, 0.3326, 0.0144], ["N", 0.6646, 0.6651, 0.0145], ["N", 0.8322, 0.0007, 0.0147], ["N", 0.6644, 0.1661, 0.0145], ["N", 0.8315, 0.4984, 0.0141], ["N", 0.9988, 0.8321, 0.0143], ["N", 0.9984, 0.3336, 0.0142], ["Ga", 0.1663, 0.6664, 0.0581], ["Ga", 0.3331, 0.9999, 0.0581], ["Ga", 0.167, 0.1673, 0.0586], ["Ga", 0.333, 0.5001, 0.0582], ["Ga", 0.4992, 0.8331, 0.0585], ["Ga", 0.5, 0.3333, 0.0582], ["Ga", 0.6664, 0.6661, 0.0584], ["Ga", 0.8333, 0.0006, 0.0585], ["Ga", 0.6664, 0.1668, 0.0583], ["Ga", 0.8332, 0.4997, 0.0582], ["Ga", 0.0001, 0.8329, 0.0582], ["Ga", 0.9999, 0.3337, 0.0581], ["N", 0.0, 0.5, 0.0729], ["N", 0.1667, 0.8333, 0.0729], ["N", 0.0, 0.0, 0.0729], ["N", 0.1667, 0.3333, 0.0729], ["N", 0.3333, 0.6667, 0.0729], ["N", 0.3333, 0.1667, 0.0729], ["N", 0.5, 0.5, 0.0729], ["N", 0.6667, 0.8333, 0.0729], ["N", 0.5, 0.0, 0.0729], ["N", 0.6667, 0.3333, 0.0729], ["N", 0.8333, 0.6667, 0.0729], ["N", 0.8333, 0.1667, 0.0729], ["Ga", 0.0, 0.5, 0.117], ["Ga", 0.1667, 0.8333, 0.117], ["Ga", 0.0, 0.0, 0.117], ["Ga", 0.1667, 0.3333, 0.117], ["Ga", 0.3333, 0.6667, 0.117], ["Ga", 0.3333, 0.1667, 0.117], ["Ga", 0.5, 0.5, 0.117], ["Ga", 0.6667, 0.8333, 0.117], ["Ga", 0.5, 0.0, 0.117], ["Ga", 0.6667, 0.3333, 0.117], ["Ga", 0.8333, 0.6667, 0.117], ["Ga", 0.8333, 0.1667, 0.117], ["N", 0.1667, 0.6667, 0.1314], ["N", 0.3333, 1.0, 0.1314], ["N", 0.1667, 0.1667, 0.1314], ["N", 0.3333, 0.5, 0.1314], ["N", 0.5, 0.8333, 0.1314], ["N", 0.5, 0.3333, 0.1314], ["N", 0.6667, 0.6667, 0.1314], ["N", 0.8333, 1.0, 0.1314], ["N", 0.6667, 0.1667, 0.1314], ["N", 0.8333, 0.5, 0.1314], ["N", 0.0, 0.8333, 0.1314], ["N", 1.0, 0.3333, 0.1314], ["Ga", 0.1667, 0.6667, 0.1754], ["Ga", 0.3333, 1.0, 0.1754], ["Ga", 0.1667, 0.1667, 0.1754], ["Ga", 0.3333, 0.5, 0.1754], ["Ga", 0.5, 0.8333, 0.1754], ["Ga", 0.5, 0.3333, 0.1754], ["Ga", 0.6667, 0.6667, 0.1754], ["Ga", 0.8333, 1.0, 0.1754], ["Ga", 0.6667, 0.1667, 0.1754], ["Ga", 0.8333, 0.5, 0.1754], ["Ga", 0.0, 0.8333, 0.1754], ["Ga", 1.0, 0.3333, 0.1754], ["N", 0.0, 0.5, 0.1898], ["N", 0.1667, 0.8333, 0.1898], ["N", 0.0, 0.0, 0.1898], ["N", 0.1667, 0.3333, 0.1898], ["N", 0.3333, 0.6667, 0.1898], ["N", 0.3333, 0.1667, 0.1898], ["N", 0.5, 0.5, 0.1898], ["N", 0.6667, 0.8333, 0.1898], ["N", 0.5, 0.0, 0.1898], ["N", 0.6667, 0.3333, 0.1898], ["N", 0.8333, 0.6667, 0.1898], ["N", 0.8333, 0.1667, 0.1898], ["Ga", 0.0, 0.5, 0.2339], ["Ga", 0.1667, 0.8333, 0.2339], ["Ga", 0.0, 0.0, 0.2339], ["Ga", 0.1667, 0.3333, 0.2339], ["Ga", 0.3333, 0.6667, 0.2339], ["Ga", 0.3333, 0.1667, 0.2339], ["Ga", 0.5, 0.5, 0.2339], ["Ga", 0.6667, 0.8333, 0.2339], ["Ga", 0.5, 0.0, 0.2339], ["Ga", 0.6667, 0.3333, 0.2339], ["Ga", 0.8333, 0.6667, 0.2339], ["Ga", 0.8333, 0.1667, 0.2339], ["N", 0.1667, 0.6667, 0.2483], ["N", 0.3333, 1.0, 0.2483], ["N", 0.1667, 0.1667, 0.2483], ["N", 0.3333, 0.5, 0.2483], ["N", 0.5, 0.8333, 0.2483], ["N", 0.5, 0.3333, 0.2483], ["N", 0.6667, 0.6667, 0.2483], ["N", 0.8333, 1.0, 0.2483], ["N", 0.6667, 0.1667, 0.2483], ["N", 0.8333, 0.5, 0.2483], ["N", 0.0, 0.8333, 0.2483], ["N", 1.0, 0.3333, 0.2483], ["H", 0.3333, 1.0, 0.2713], ["H", 0.1667, 0.1667, 0.2713], ["H", 0.3333, 0.5, 0.2713], ["H", 0.5, 0.8333, 0.2713], ["H", 0.6667, 0.6667, 0.2713], ["H", 0.6667, 0.1667, 0.2713], ["H", 0.8333, 0.5, 0.2713], ["H", 0.0, 0.8333, 0.2713], ["H", 1.0, 0.3333, 0.2713], ["O", 0.6483, 0.9926, 0.9053], ["O", 0.8566, 0.875, 0.8997], ["O", 0.7749, 0.2454, 0.7856], ["Sc", 0.668, 0.9997, 0.6992], ["Sc", 0.6253, 0.2963, 0.8725], ["Sc", 0.1595, 0.6697, 0.9298], ["O", 0.3487, 0.9956, 0.7236], ["O", 0.7316, 0.6774, 0.851], ["Sc", 0.5058, 0.5477, 0.7661], ["O", 0.3419, 0.5, 0.7239], ["O", 0.4783, 0.0944, 0.8498], ["O", 0.1071, 0.4792, 0.8434], ["Sc", 0.8115, 0.0802, 0.7671], ["Sc", 0.3249, 0.6025, 0.8224], ["O", 0.1284, 0.8982, 0.8468], ["O", 0.3591, 0.472, 0.8474], ["O", 0.003, 0.4796, 0.6723], ["Sc", 0.0333, 0.6094, 0.7546], ["Y", 0.7489, 0.5377, 0.8181], ["O", 0.3254, 0.1604, 0.9582], ["O", 0.0807, 0.4924, 0.7808], ["O", 0.9862, 0.6362, 0.9043], ["O", 0.3397, 0.8369, 0.9087], ["O", 0.9275, 0.6735, 0.7841], ["Sc", 0.512, 0.6733, 0.7002], ["O", 0.8354, 0.1647, 0.6741], ["O", 0.8262, 0.1846, 0.9589], ["Sc", 0.3325, 0.5005, 0.9332], ["Sc", 0.0067, 0.1583, 0.7005], ["Sc", 0.1706, 0.5044, 0.6965], ["O", 0.8353, 0.6649, 0.6741], ["O", 0.3533, 0.1874, 0.6727], ["O", 0.6734, 0.6773, 0.7921], ["Sc", 0.8198, 0.5071, 0.9319], ["O", 0.1547, 0.3272, 0.958], ["O", 0.6648, 0.8336, 0.96], ["Sc", 0.3285, 0.993, 0.934], ["Sc", 0.3204, 0.831, 0.6974], ["Sc", 0.6856, 0.5084, 0.702], ["O", 0.0148, 0.8452, 0.7341], ["O", 0.6599, 0.3335, 0.9577], ["O", 0.9999, 0.0016, 0.9598], ["Sc", 0.7055, 0.8326, 0.8222], ["Sc", 0.639, 0.2911, 0.7577], ["Sc", 0.4904, 0.3343, 0.9328], ["O", 0.1716, 0.2083, 0.7279], ["O", 0.3035, 0.771, 0.8326], ["O", 0.5925, 0.4188, 0.7811], ["O", 0.827, 0.664, 0.9583], ["O", 0.4815, 0.6581, 0.9068], ["O", 0.5128, 0.5077, 0.6755], ["O", 0.1819, 0.8278, 0.9582], ["O", 0.6501, 0.8348, 0.6737], ["Sc", 0.2797, 0.0621, 0.8663], ["Sc", 0.4936, 0.1603, 0.6974], ["O", 0.4893, 0.1423, 0.7845], ["O", 0.4989, 0.1683, 0.9094], ["Sc", 0.6146, 0.11, 0.8131], ["O", 0.6661, 0.1722, 0.7219], ["O", 0.7949, 0.3532, 0.8431], ["O", 0.8308, 0.029, 0.7257], ["O", 0.4989, 0.9995, 0.6727], ["Sc", 0.0046, 0.8361, 0.6898], ["Sc", 0.6654, 0.1564, 0.9321], ["O", 0.4135, 0.666, 0.7807], ["Sc", 0.8344, 0.7717, 0.762], ["Sc", 0.8453, 0.0436, 0.8755], ["Sc", 0.5117, 0.8248, 0.9333], ["Sc", 0.8457, 0.3387, 0.7], ["O", 0.4736, 0.4777, 0.9591], ["O", 0.5196, 0.7288, 0.8444], ["O", 0.0093, 0.1836, 0.9057], ["O", 0.5137, 0.328, 0.7225], ["O", 0.3393, 0.6674, 0.6731], ["Sc", 0.4214, 0.8336, 0.7654], ["Sc", 0.0405, 0.0825, 0.8148], ["Y", 0.4774, 0.8852, 0.866], ["O", 0.3304, 0.6642, 0.9575], ["O", 0.6792, 0.3418, 0.6741], ["O", 0.6884, 0.0066, 0.8431], ["Sc", 0.1273, 0.76, 0.8185], ["O", 0.2221, 0.1817, 0.8452], ["O", 0.9003, 0.9379, 0.8444], ["O", 0.216, 0.811, 0.7747], ["O", 0.0093, 0.2166, 0.7849], ["O", 0.1791, 0.6633, 0.7218], ["O", 0.1947, 0.0228, 0.9069], ["O", 0.8236, 0.4732, 0.73], ["O", 0.1473, 0.4882, 0.9079], ["Sc", 0.1489, 0.1497, 0.9319], ["O", 0.8621, 0.9409, 0.7858], ["O", 0.3246, 0.3923, 0.784], ["O", 0.4941, 0.8338, 0.7225], ["O", 0.1683, 0.8346, 0.6715], ["O", 0.8242, 0.3344, 0.9065], ["Sc", 0.3381, 0.3277, 0.7009], ["O", 0.1907, 0.0737, 0.7892], ["Sc", 0.5366, 0.5708, 0.8699], ["Sc", 0.2061, 0.9718, 0.7551], ["Sc", 0.9587, 0.3392, 0.8127], ["Y", 0.1683, 0.3329, 0.8698], ["O", 0.1757, 0.3312, 0.6735], ["Sc", 0.8327, 0.8376, 0.9417], ["Y", 0.3932, 0.2624, 0.8074], ["O", 0.6093, 0.9602, 0.7845], ["O", 0.5535, 0.3864, 0.8453], ["O", 0.9949, 0.5031, 0.9572], ["O", 0.0037, 0.0033, 0.6731], ["O", 0.5038, 0.9988, 0.9581], ["O", 0.0173, 0.3418, 0.722], ["Sc", 0.1633, 0.3578, 0.7576], ["Sc", 0.9899, 0.327, 0.9336], ["O", 0.9546, 0.6331, 0.8443], ["Sc", 0.9315, 0.7937, 0.868], ["Sc", 0.9675, 0.4924, 0.8712], ["O", 0.975, 0.2005, 0.8436], ["O", 0.3201, 0.3337, 0.9093], ["O", 0.6555, 0.6488, 0.7299], ["O", 0.6496, 0.4595, 0.9037]]}, "definitions": "The barrier for holes is the channel's valence edge less the insulator's, and that for electrons is the insulator's conduction edge less the channel's. By our own rule, the glass's valence edge passes over one filled level for every 20 anions, which in oxides usually puts it 0.2 to 0.7 eV under the highest, and with nitrogen can put it further. Its conduction edge passes over up to as many empty levels that are spread over fewer than ten atoms.", "run_times": ["r²SCAN and HSE06 on the channel's crystal (4 atoms): 11 s on 16 vCPUs (Intel Xeon).", "melt, quench and vibrations of the glass with PET-MAD, 6 runs (105 atoms): 2,386 to 2,603 s each on 4 vCPUs (AMD EPYC).", "r²SCAN relaxation of the glass in the DFT code, 6 runs (105 atoms): 114 to 541 s each on 16 vCPUs (AMD EPYC, Intel Xeon).", "levels of the glass in the DFT code, once with HSE06 and twice with dielectric-dependent PBE0, 6 runs (105 atoms): 215 to 831 s each on 16 vCPUs (AMD EPYC, Intel Xeon).", "melt and quench of the insulator on the channel with PET-MAD, 10 runs (287 atoms): 735 to 1,824 s each on 16 vCPUs (AMD EPYC, Intel Xeon).", "r²SCAN relaxation of the stack in the DFT code, 10 runs (377 atoms): 282 to 968 s each on 16 vCPUs (AMD EPYC, Intel Xeon)."]}